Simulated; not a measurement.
{"formula": "La5Mg2In", "space_group": "I4/mmm", "property": "plasma frequency and Fermi velocity", "method": {"name": "r²SCAN", "program": "The DFT code and BoltzTraP2 26.3.1", "known_error": "In our tests on 28 metals, its plasma frequencies missed the measured ones by 13% in the median and were mostly too high, most of all in the magnets Fe and FeSn, at 1.7 and 2.6 times the measured."}, "notes": ["BoltzTraP2 interpolated the bands from 702 irreducible k-points. The sums over the Fermi surface are at 300 K, without spin–orbit coupling. The plasma frequency is Drude's, unscreened. All electrons are taken to have one mean free path λ, which isn't calculated. Correlations that make electrons heavier are left out.", "These are the figures of the magnetic order that is given, and can change much with that order."], "caution": "The crystal's structure or ground state is in some doubt; see the notes after the results.", "structure": {"cell": {"a": 8.35, "c": 7.47}, "sites": [["La", "2a", 0, 0, 0], ["La", "8f", 0.25, 0.25, 0.25], ["Mg", "4c", 0, 0.5, 0], ["In", "2b", 0, 0, 0.5]], "relaxed_in": "r²SCAN", "starting_structure": "a calculated one from the Alexandria database"}, "values": {"plasma_frequency_eV": 2.3, "rms_fermi_velocity_1e5_m_per_s": 2.33, "resistivity_times_mean_free_path_1e-16_ohm_m2": 23.0, "lowest_plasma_frequency_eV": 2.25, "highest_plasma_frequency_eV": 2.4, "resistivity_times_mean_free_path_along_best_axis_1e-16_ohm_m2": 21.4, "resistivity_times_mean_free_path_along_worst_axis_1e-16_ohm_m2": 23.9}, "ground_state": {"method": "r²SCAN", "program": "dft", "energy_above_hull_meV_per_atom": 81, "magnetic_order": "antiferromagnetic"}, "notes_on_the_results": {"notes": ["The plasma frequency is 2.25 eV in the ab plane and 2.40 along c, with a root mean square of 2.30. On their own k-mesh, these sums have 1.22 states per eV and atom at the Fermi level.", "The resistivity times λ is 23.9 × 10⁻¹⁶ Ω m² in the ab plane and 21.4 along c, with a harmonic mean of 23.0.", "The remaining notes are on the crystal's structure and ground state.", "DFT often gives a metal weak moments that the real one lacks, so this one's may not be real."]}, "run_times": {"this_property": ["r²SCAN single point with band energies, 10 runs (16 atoms, 180 k-points, spin-polarised): from 34 s (bands at 26 k-points) to 2.1 min (bands at 320 k-points) on 16 vCPUs (AMD EPYC), summing to 15 min.", "BoltzTraP2, band interpolation and Boltzmann transport, 5 runs (16 atoms, 28 bands): from 4 s (26 irreducible k-points) to 9 s (702 irreducible k-points) on 4 vCPUs (Intel Xeon), summing to 27 s.", "Together these used 4.1 vCPU-hours."]}}